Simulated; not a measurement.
{"formula": "ZrMo2O8", "space_group": "C2/m", "property": "point defect", "of": {"defect": "interstitial Zr"}, "method": {"name": "r²SCAN+rVV10 supercell at one k-point, searched from several starting structures in PBEsol, relaxed in VASP, given its energies by single points in our DFT code, corrected for its size, and set against HSE06's band edges, with VASP's changes of energy in a larger supercell of 132 atoms", "program": "VASP 6.6.1 for the supercells' structures, with our DFT code for their energies, our DFT code for the band edges and the permittivity, and pydefect 0.10.1 for the correction", "known_error": "This sort of defect wasn't checked systematically, but donors' levels deeper than 0.1 eV were 0.4 eV from measured ones on average, and anion vacancies' 0.6 eV; formation energies were 0.5 eV off for Schottky and Frenkel pairs, nearly all in halides, and a like calculation of neutral oxygen vacancies was 0.8 eV off; those tests had no larger supercell. All those tests but the oxygen vacancies' had VASP's energies for the supercells, and not our DFT code's. The cells weren't relaxed again in our DFT code, which would usually change the energies only slightly. A capture's relaxation and emission peak are more sensitive to that."}, "notes": ["Charges from +4 to 0 were calculated, in a supercell of 66 atoms whose images lie 9.7 Å apart. There, at one mean-value k-point, away from Γ, VASP relaxed 42 defect structures with PBEsol, and then, with r²SCAN+rVV10, the best at each charge that the defect held. A relaxation stops, often at its first step in the second functional, once it is predicted to gain under 4 meV more in the first or 8 meV in the second, and that gain is counted. One that runs out of steps may have up to 50 meV left. The size correction (after Kumagai and Oba) uses a static permittivity of 10 to 24 by axis.", "Where Zr has a partly filled d or f shell, its levels are less sure, since r²SCAN misplaces such a shell.", "The remaining notes are on the crystal's structure and ground state.", "In a wide-gap oxide of Ti, V, Nb, Ta, Mo or W, the gap in r²SCAN+rVV10 is typically 0 to 15% below the measured edge of absorption, by our tests."], "caution": "Some of these results are doubtful; see the notes after them.", "values": {"host_band_gap_eV": 4.29, "stable_charges": null, "transition_levels": [{"charges": "+4/+3", "above_valence_band_eV": 2.9, "below_conduction_band_eV": 1.38}, {"charges": "+3/+2", "above_valence_band_eV": null, "below_conduction_band_eV": null}, {"charges": "+2/+1", "above_valence_band_eV": null, "below_conduction_band_eV": null}, {"charges": "+1/0", "above_valence_band_eV": null, "below_conduction_band_eV": null}], "formation_energy_with_fermi_level_at_valence_band_top_eV": {"+4": -8.01, "+3": -5.1, "+2": null, "+1": 1.66, "0": null}, "formation_energy_with_fermi_level_in_mid_gap_eV": null, "growth_for_these_energies": {"favours_the_defect": "most", "chemical_potentials_from_elements_at_0_K_eV": {"Zr": null}, "in_equilibrium_with": null}, "opposite_growth": {"chemical_potentials_from_elements_at_0_K_eV": {"Zr": -9.21}, "in_equilibrium_with": ["the phases into which the crystal would decompose, in its place", "O₂ gas at 1000 K and 1 bar", "solid MoO₃"], "adds_to_formation_energy_eV": null}, "unpaired_electrons": {"+4": 0, "+3": 1, "+2": 0, "+1": 3}, "capture_of_a_carrier": {"charge_before": 3, "captures": "hole", "zero_phonon_line_eV": 2.9, "relaxation_energy_eV": 1.55, "mean_phonon_energy_meV": null, "huang_rhys_factor": null, "classical_barrier_to_nonradiative_capture_eV": null, "emission_peak_if_radiative_eV": 1.36, "emission_width_at_300_K_eV": 0.76}}, "structure": {"cell": {"a": 9.713, "b": 6.024, "c": 5.383, "beta": 94.35}, "sites": [["Zr", "2a", 0, 0, 0], ["Mo", "4i", 0.3452, 0, 0.3172], ["O", "4i", 0.1612, 0, 0.284], ["O", "4i", 0.3882, 0, 0.6325], ["O", "8j", 0.107, 0.2446, 0.8243]], "relaxed_in": "r²SCAN+rVV10", "starting_structure": "a calculated one from the Materials Project"}, "ground_state": {"method": "r²SCAN+rVV10", "program": "our DFT code", "energy_above_hull_meV_per_atom": 26, "magnetic_order": "none"}, "notes_on_the_results": {"notes": ["Aligned by the mean electrostatic potential, HSE06's valence-band top lies 0.64 eV below r²SCAN+rVV10's, and its conduction-band bottom 0.34 eV above r²SCAN+rVV10's, whose gap is 3.30 eV with the supercell's settings. Unless it is said below, a deep level stays put while those edges move, so its depth changes by that edge's shift.", "The formation energies and levels are from single points in our DFT code with r²SCAN+rVV10, at the same k-point, on the structures that VASP relaxed: the perfect cell's and the defect's at charges of +4, +3, +2, +1 and 0. The elements' energies are our DFT code's too, as the chemical potentials are. The structures, the spins, the orbitals that decide which states count, the band masses, the changes in the larger supercell and the relaxation that follows a capture are VASP's. So are r²SCAN's own gap and band edges above, and the energy by which the perfect crystal traps a carrier, which therefore compares only roughly with the energies here.", "With r²SCAN+rVV10, VASP also relaxed the states that are stable or nearly so in a larger supercell, of 132 atoms whose images lie 12.3 Å apart, and corrected them likewise. That changed their energies by +0.20 eV at +4, +0.15 eV at +3, +0.15 eV at +2, +0.01 eV at +1 and −0.10 eV at 0. The results include those changes, while the structures, the relaxation that follows a capture and any other state's energy are the first cell's. Counting from the valence-band top, the first cell alone gave (+4/+3) at 2.96 eV; (+3/+1) at 3.45 eV; (+1/0) not settled. Not all of that is settled. A still larger cell might move the formation energy by up to as much again, either way.", "The level (+1/0) isn't given: a further electron may well be held like the one before it, but this method can't show how deeply. It isn't known whether the defect can turn negative.", "At a charge of +4, it has 8 O at 2.09 to 2.49 Å. At a charge of +3, with one unpaired electron and 81% of the atoms' spin on one Mo, it has 7 O at 2.02 to 2.33 Å. At a charge of +1, with three unpaired electrons and 77% of the atoms' spin on three Mo, it has 6 O at 2.00 to 2.41 Å.", "These energies put the crystal 20 meV per atom above its competing phases of other formulas, which is within the functional's error, so it is taken as level with them, which narrows the chemical potentials' range or fixes them.", "At a charge of +3 the defect can capture a hole from the valence-band top, which frees 2.90 eV. The atoms then rearrange, by 36.9 amu^½ Å in mass-weighted distance, and give 1.55 eV to phonons, so the emission peaks at 1.36 eV. Of that relaxation, 0.12 eV is the correction for the cell's size, mostly for the ions' polarisation beyond it. The motion and its forces are only those within the cell. An atom moves by 1.5 Å or more, so that distance is too long if a like site lies nearer. By the forces that set off that motion, the phonons' mean energy is 52 meV, and so the Huang–Rhys factor is 30. That makes the band 0.67 eV wide at half its height in the cold, and 0.76 eV at 300 K. The two states' parabolas cross 0.30 eV up, which is the classical barrier to capture without light. Any error in HSE06's gap passes into these energies. One pair of parabolas doesn't describe so long a move, so the phonons' energy, the Huang–Rhys factor and the barrier can't be trusted. The hole is taken from its band's edge, though by this method it first traps itself in this crystal, by 0.69 eV, which would lower the zero-phonon line by as much. In our tests in GaN, this method's emission peaks were 0.15 to 0.9 eV too low.", "These further numbers aren't settled. By r²SCAN+rVV10's own states, at +4, +3, +2, +1 and 0, (+1/0) lies 0.19 eV inside the conduction band.", "The closed shell at a charge of +2 came out unstable beside a stable open one, from whose structure it wasn't started. So a lower form or spin of it may have been missed, and its energy and levels aren't settled.", "These numbers aren't settled, and are only for information. The charges that came out stable are +4, +3, +1 and 0. Counted from the valence-band top, the runs put the level (+3/+1) at 3.38 eV.", "O₂ is taken as no richer than at 1000 K and 1 bar, and all else is at 0 K. With the Fermi level near enough to the valence-band top its energy is below zero, so it would form until it had pushed the Fermi level back.", "The size correction reaches 2.7 eV in the first supercell, so the energy at a charge of +4 and +3 is less sure. Its structure at a charge of +2 isn't described here, and may differ by bonds that are broken or made. Each charge's spin was chosen in PBEsol, at a k-point that splits degenerate levels, so a higher one may be the true one. Only its likeliest places were calculated, so a lower one may have been missed. Only the nearest neighbours are listed, so longer bonds may be left out. In such a compound of Mo, HSE06's gap may be too wide as well as too narrow, and the levels' depths err with it. The edges' error also passes into the formation energies of charged states, and of those with a shallow or localised carrier.", "A further or more stable competing phase may rule out the chemical potentials that this study found for its formation energies, so those potentials aren't given. That would shift all its formation energies alike, by up to some tenths of an eV, so some of them aren't given. The transition levels don't depend on the chemical potentials. What the opposite growth adds to the formation energy is in doubt, and isn't given.", "The remaining notes are on the crystal's structure and ground state.", "The crystal's relaxation moved far from the starting structure.", "The crystal lies 26 meV per atom above another structure of this formula, a measured one (COD 1540280) in space group C2/c."]}, "run_times": {"this_property": ["Our DFT code, r²SCAN single point, 2 runs (11 atoms): 8 s (72 k-points) and 14 s (240 k-points) on 4 vCPUs (AMD EPYC).", "Our DFT code, r²SCAN single point with band energies (11 atoms, 72 k-points, bands at 123 k-points): 7 s on 16 vCPUs (AMD EPYC).", "Our DFT code, r²SCAN single point with band energies, 2 runs (11 atoms): 8 s (135 k-points, bands at 4 k-points) and 9 s (72 k-points, bands at 19 k-points) on 4 vCPUs (AMD EPYC).", "Our DFT code, HSE06 single point with band energies (11 atoms, 36 k-points, bands at 5 k-points): 49 s on 16 vCPUs (AMD EPYC).", "Our DFT code, r²SCAN DFPT Γ-point phonons, permittivity and Born charges with their ground state (11 atoms, 72 k-points, further k-points of its own for the field's response): 19 s on 16 vCPUs (AMD EPYC).", "pydefect, finite-size charge corrections, 41 runs: 2 to 3 s each on 4 vCPUs, summing to 95 s.", "Our DFT code, r²SCAN+rVV10 single point, 6 runs (1 k-point): from 19 s (66 atoms) to 38 s (67 atoms, spin-polarised, charged cell) on 4 vCPUs (Intel Xeon), summing to 2.7 min.", "Our DFT code, r²SCAN+rVV10 single point with band energies (11 atoms, 135 k-points, bands at 4 k-points): 9 s on 4 vCPUs (Intel Xeon).", "Its runs, timed or not, include those on the perfect crystal, and any on an element, but not those behind its hull of competing phases."]}}